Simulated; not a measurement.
{"formula": "Co(H2PO2)Cl·H2O", "space_group": "Pbca", "property": "electric field gradients and quadrupole couplings", "method": {"name": "r²SCAN+U+rVV10 (U = 2.3 eV on Co)", "program": "dft", "known_error": "In our tests on 74 crystals, none a known magnet or with a U, 83 quadrupole couplings lay typically 10% from the measured ones, but small ones can be far off, and in four salts with nearly degenerate d orbitals Fe's Mössbauer splittings were mostly 1.6 to 3 times too large."}, "notes": ["The gradients are for atoms at rest. Vzz is the tensor's principal value of largest size. A coupling is the size of eQVzz/h, for the isotope's tabulated quadrupole moment Q (Stone, IAEA, INDC(NDS)-0833, 2021). A site's number counts its element's sites in the structure's order.", "The gradients are those of the magnetic state, whose order, uneven filling of the orbitals or slight distortion can give a site a gradient or an asymmetry that the structure's symmetry forbids. Where it makes a site's atoms differ, the largest is given. An NQR line leaves out the hyperfine field of that order, which would split it.", "Our tests had no ²H. Where water or a CH₃, NH₃ or NH₄ group turns, a measured coupling is an average, and can be far smaller.", "The remaining notes are on the crystal's structure and ground state.", "In our tests on oxides, the gap in r²SCAN with a U missed measured ones by 0.5 eV on average, and was about as often too wide as too narrow.", "r²SCAN+U+rVV10 can choose the wrong magnetic order, or give one to a crystal that really has none."], "caution": "Some of these results are doubtful; see the notes after them.", "structure": {"cell": {"a": 7.392, "b": 12.852, "c": 9.408}, "sites": [["Co", "8c", 0.1164, 0, 0.145], ["H", "8c", 0.0707, 0.5885, 0.0775], ["H", "8c", 0.1364, 0.7154, 0.284], ["H", "8c", 0.1989, 0.5902, 0.9407], ["H", "8c", 0.202, 0.2265, 0.4854], ["P", "8c", 0.2262, 0.656, 0.387], ["O", "8c", 0.0835, 0.5891, 0.4619], ["O", "8c", 0.118, 0.0958, 0.3205], ["O", "8c", 0.1965, 0.594, 0.0438], ["Cl", "8c", 0.1235, 0.1042, 0.7355]], "relaxed_in": "r²SCAN+U+rVV10 (U = 2.3 eV on Co)", "starting_structure": "a measured one from the Crystallography Open Database"}, "values": {"sites": {"Co": {"Vzz_1e21_V_per_m2": 9.42, "asymmetry": 0.34, "isotope": "59Co", "quadrupole_coupling_size_MHz": 95.6, "highest_NQR_line_MHz": 20.3}, "H1": {"Vzz_1e21_V_per_m2": 3.19, "asymmetry": 0.14, "isotope": "2H", "quadrupole_coupling_size_MHz": 0.22, "highest_NQR_line_MHz": 0.173}, "H2": {"Vzz_1e21_V_per_m2": 1.67, "asymmetry": 0.02, "isotope": "2H", "quadrupole_coupling_size_MHz": 0.115, "highest_NQR_line_MHz": 0.087}, "H3": {"Vzz_1e21_V_per_m2": 3.95, "asymmetry": 0.09, "isotope": "2H", "quadrupole_coupling_size_MHz": 0.273, "highest_NQR_line_MHz": 0.211}, "H4": {"Vzz_1e21_V_per_m2": 1.65, "asymmetry": 0.02, "isotope": "2H", "quadrupole_coupling_size_MHz": 0.114, "highest_NQR_line_MHz": 0.086}, "P": {"Vzz_1e21_V_per_m2": -3.16, "asymmetry": 0.92}, "O1": {"Vzz_1e21_V_per_m2": 8.26, "asymmetry": 0.43, "isotope": "17O", "quadrupole_coupling_size_MHz": 5.11, "highest_NQR_line_MHz": 1.48}, "O2": {"Vzz_1e21_V_per_m2": 8.41, "asymmetry": 0.28, "isotope": "17O", "quadrupole_coupling_size_MHz": 5.21, "highest_NQR_line_MHz": 1.54}, "O3": {"Vzz_1e21_V_per_m2": -13.5, "asymmetry": 0.76, "isotope": "17O", "quadrupole_coupling_size_MHz": 8.35, "highest_NQR_line_MHz": 2.3}, "Cl": {"Vzz_1e21_V_per_m2": 6.84, "asymmetry": 0.65, "Vzz_axis": "at 79° to the line to its nearest atom, an H", "isotope": "35Cl", "quadrupole_coupling_size_MHz": 13.5, "highest_NQR_line_MHz": 7.22}}}, "ground_state": {"method": "r²SCAN+U+rVV10", "program": "dft", "energy_above_hull_meV_per_atom": 15, "magnetic_order": "antiferromagnetic"}, "notes_on_the_results": {"notes": ["By Löwdin's projections, Cl's p orbital along the axis of Vzz holds 1.83 electrons, and the two across it 1.92 each on average. These counts move charge from anions to cations, so they compare only between sites with like neighbours, and to about 0.03 electron. In our tests an imbalance of under 0.2 electron followed the gradient poorly.", "Where the asymmetry is near 1, Vzz's sign and axis say little.", "The remaining notes are on the crystal's structure and ground state.", "The lowest calculated mixture of competing phases rests on the fitted energy of Co, with which that metal's compounds are usually off by 0.1 eV for each of its atoms, and seldom by over 0.3. Alloys and other metal-rich compounds of Co are left out in r²SCAN+U+rVV10, and one of them might lower the mixture.", "The electrons with a U may settle in several states, and this is the lowest that a search found in this cell."]}, "run_times": {"this_property": ["r²SCAN+U+rVV10 single point with electric field gradients (80 atoms, 48 k-points, spin-polarised): 3.1 min on 16 vCPUs (AMD EPYC).", "r²SCAN+U+rVV10 single point (80 atoms, 48 k-points, spin-polarised): 3.6 min on 16 vCPUs (AMD EPYC).", "Together these used 1.8 vCPU-hours."]}}